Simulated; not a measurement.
{"formula": "Sn3(PO4)F3", "space_group": "R3", "property": "lattice thermal conductivity", "of": {"temperature_K": 600}, "method": {"name": "the phonons' Boltzmann equation with three-phonon, four-phonon and isotope scattering, and wave-like tunnelling between branches, on forces from r²SCAN", "program": "The DFT code, phono3py 4.13 and FourPhonon 1.3, with our own scripts for the force constants", "known_error": "In our tests near 300 K, some in PBEsol, crystals that were too anharmonic for this method or had imaginary modes came out at 0.3 to 4 times the measured value."}, "notes": ["An element's sites are numbered in the order in which the structure lists them.", "Wavevectors q are in the reciprocal axes of the conventional cell.", "The values leave out spin–orbit coupling.", "The remaining notes are on the crystal's structure and ground state.", "The gap in r²SCAN is typically 20 to 30% too narrow, by our tests."], "caution": "Some of these results are doubtful; see the notes after them.", "values": {"conductivity_W_per_m_K": null}, "structure": {"cell": {"a": 11.953, "c": 4.64}, "sites": [["Sn", "9b", 0.0962, 0.5488, 0], ["P", "3a", 0, 0, 0.8362], ["O", "3a", 0, 0, 0.5008], ["O", "9b", 0.0853, 0.9447, 0.9357], ["F", "9b", 0.1315, 0.3966, 0.055]], "relaxed_in": "r²SCAN", "starting_structure": "a measured one from the Crystallography Open Database"}, "ground_state": {"method": "r²SCAN", "program": "dft", "energy_above_hull_meV_per_atom": 0, "magnetic_order": "none"}, "notes_on_the_results": {"notes": ["The conductivity isn't settled, since at 600 K the calculated widths of its phonons are on average 50.8% of their frequencies, counting none as over 100%, and we trust this perturbation theory only up to 8%. Without four-phonon scattering, whose calculated rates are unsure once they are so high, the mean width would be 16.2%. The fitted force constants give no imaginary phonon.", "The solution itself came to 0.86 W/(m K), as a mean over directions. That and the figures below may be far off, and count as no values. In our tests, crystals that were too anharmonic mostly came out at 0.4 to 0.9 times their measured conductivities, but CuI at 4 times. The force constants were fitted to the forces in 128 randomly displaced supercells, with Born charges found by perturbation theory with r²SCAN.", "By direction, the solution came to 0.95 W/(m K) in the plane of a and b, and 0.66 along c.", "The heat capacity is 2.20 MJ/(m³ K). In displacements as large as classical thermal motion's, the cubic forces are 23% of the harmonic ones. The strongest bonds set that figure, which says little of a loosely held atom. Over all the modes, most of which carry little heat, the phonons' widths are on average 50.8% of their frequencies, and would be 16.2% without four-phonon scattering. Four-phonon collisions make 58% of the scattering of those that carry the heat.", "Half of the heat is carried by phonons below 146 cm⁻¹, and nine tenths below 549, in a spectrum that reaches 1084 and whose widest gap runs from 592 to 937. Half is carried by free paths of over 0.17 nm, in modes that hold 3.5% of the heat capacity. Half is carried by phonons that are faster than 1.5 km/s, and half by those that live longer than 0.11 ps. These medians follow whichever modes still carry the heat, so more scattering can raise them.", "By frequency, in steps of 100 cm⁻¹ from zero, the shares of the heat are 46, 13, 11, 8, 10 and 8%, with 4% above 600. By branch, counted from the lowest at each wavevector, the first 6 carry 20, 13, 7, 1, 1 and 1%, and the other 27 together 57%.", "These are the 8 modes with the largest shares of the heat on this mesh of 825 wavevectors, each with its number of equivalent wavevectors, its frequency, speed and lifetime, and their joint share: branch 1 at q = (1/5, 0, 0), ×6, 11 cm⁻¹, 1.9 km/s, 4.2 ps, 8.2%; branch 2 at q = (1/5, 0, 0), ×6, 13 cm⁻¹, 2.0 km/s, 1.7 ps, 3.9%; branch 1 at q = (0, 1/5, 1/11), ×6, 16 cm⁻¹, 1.9 km/s, 0.95 ps, 1.8%; branch 1 at q = (1/5, 1/5, 0), ×6, 16 cm⁻¹, 1.4 km/s, 2.0 ps, 1.8%; branch 2 at q = (1/5, 0, 1/11), ×6, 19 cm⁻¹, 2.1 km/s, 0.76 ps, 1.7%; branch 1 at q = (2/5, 0, 0), ×6, 22 cm⁻¹, 1.7 km/s, 1.3 ps, 1.6%; branch 2 at q = (0, 1/5, 1/11), ×6, 19 cm⁻¹, 2.0 km/s, 0.68 ps, 1.4%; branch 3 at q = (0, 0, 1/11), ×2, 27 cm⁻¹, 4.0 km/s, 0.38 ps, 1.3%. The modes nearest Γ also stand for the longer waves that the mesh misses, so their shares, and those of the lowest frequencies, depend on the mesh. The four-phonon rates are sampled at random, so the lifetime and share of a mode that is scattered mostly that way can be far off.", "It would be 20% higher without four-phonon scattering, the same with one isotope of each element, and the same by relaxation times, which treat every collision as resisting the flow. Tunnelling between modes gives 94% of it, or 0.81 W/(m K), which is left out of the shares of the heat above. In grains of 100 nm, whose walls scatter every phonon, it is 0.86 W/(m K), or 100% as much. Of the heat in those grains, tunnelling aside, half is carried below 149 cm⁻¹ and nine tenths below 550, and the lowest three branches carry 39%. With the bulk crystal's tunnelling, the conductivity within such a grain is 0.95 W/(m K) along a, 0.95 along b and 0.66 along c. Tunnelling isn't calculated again for the mean values without four-phonon scattering, with one isotope of each element and in grains, but is held at 0.81 W/(m K).", "By the fitted force constants, the lowest optical mode at Γ is 62 cm⁻¹, with 72% of its kinetic energy on Sn and 15% on O; and the lowest mode of the waves that double the cell, at q = (1/2, 0, 1/2), is 18 cm⁻¹, moving the atoms mostly perpendicular to c, with 47% of its kinetic energy on Sn, 28% on F and 23% on O (22% on O2). Under 40 cm⁻¹ the fit can be off by tens of cm⁻¹, and can hide a weak instability.", "At 600 K its phonons are strongly damped. Heat then also shifts their frequencies, which is left out, and can change the value by a third or more. The widths and the four-phonon share may be too high, and the conductivity too low, since the crystal has stiff bonds, with phonons up to 1084 cm⁻¹, and where such bonds swing, as in a molecular ion, this method can overstate four-phonon scattering.", "Its harmonic spectrum, by frozen waves, leaves it unsettled whether any mode is imaginary. The lowest came out at 3i cm⁻¹ at q = (1/6, 2/3, 1/2)."]}, "run_times": {"this_property": ["Drawing of randomly displaced supercells: 1 s on 4 vCPUs (AMD EPYC).", "r²SCAN single point, 112 runs: from 9 s (33 atoms, 3 k-points) to 35 s (44 atoms, 2×2×2 k-mesh) on 4 vCPUs (AMD EPYC), summing to 36 min.", "r²SCAN single point, 20 runs (55 atoms): from 7 s to 28 s (both of those: 6 k-points) on 16 vCPUs, summing to 4.3 min.", "r²SCAN DFPT permittivity and Born charges with their ground state (11 atoms, 54 k-points, further k-points of its own for the field's response): 9 s on 16 vCPUs (AMD EPYC).", "phono3py and FourPhonon, phonon Boltzmann transport with three-phonon scattering and randomly sampled four-phonon processes, after a fit of force constants to given forces (11 atoms, 825 three-phonon q-points): 4.2 min on 16 vCPUs (AMD EPYC).", "Together these used 4.7 vCPU-hours."]}}